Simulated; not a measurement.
{"formula": "HfMn3Pd12", "space_group": "P4/mmm", "property": "orbital make-up of the electronic states", "method": {"name": "r²SCAN, with Löwdin's projections of the states", "program": "our DFT code", "known_error": "In our tests on 61 crystals, our DFT code and VASP agreed within 0.05 eV on a centre and 1 point on a share nine times in ten, but another choice of orbitals often changes a share by 10 to 60% of itself, and typically moves a centre by 0.1 eV, or by 0.3 for an early metal's d and 0.7 for a metal's p."}, "notes": ["Our DFT code projects the states on free atoms' orbitals, made orthogonal by Löwdin's method, and our own script averages over energy, so counts and shares are approximate.", "A shell's centre is the mean energy of the middle 80% of its filled states, over all its element's atoms, and its marks are the means around their 10% and 90% points. Its count includes its share of the bonds, so a formally empty shell has one too.", "Energies are from the Fermi level, and states are counted down to −12 eV, or −17 for Hf 5d. A shell may have gaps between its marks, so its centre is a mean and needn't be a level. Weight in a distant band can pull a mark far out, and the centre too.", "Densities of states are of both spins, and are converged to about 5%, except beside narrow peaks and in dips. Those at the Fermi level are averaged over about 0.1 eV, so beside a steep edge they take in its tail.", "The rest of the states lies in shells that aren't named, such as most elements' outer s, or in no orbital, as between the atoms. Most metals' empty p shells aren't projected on, so their neighbours' counts and shares take in part of that weight.", "These states are calculated without spin–orbit coupling, which would split Hf 5d.", "The remaining notes are on the crystal's structure and ground state.", "r²SCAN can give a metal moments that are too large, or that the real one lacks, and can choose the wrong order."], "caution": "The crystal's structure or ground state is in some doubt; see the notes after the results.", "values": {"filled_shells": {"Hf 5d": {"electrons_per_atom": 2.7, "centre_eV": -3.2, "lower_mark_eV": -5.1, "upper_mark_eV": -0.7}, "Mn 3d": {"electrons_per_atom": 5.4, "centre_eV": -2.91, "lower_mark_eV": -4.6, "upper_mark_eV": -1.1}, "Pd 4d": {"electrons_per_atom": 9.3, "centre_eV": -2.75, "lower_mark_eV": -4.7, "upper_mark_eV": -0.8}}, "states_at_the_fermi_level_per_eV_per_atom": 0.63, "mean_states_per_eV_per_atom_in_ranges_from_the_fermi_level": {"−1.5 to 0 eV": 1.29, "−0.3 to 0 eV": 0.9, "0 to 0.3 eV": 0.45, "0 to 1.5 eV": 0.24}, "shares_at_the_fermi_level_percent": {"Pd 4d": 72, "Mn 3d": 6, "Hf 5d": 4, "the rest": 18}, "states_at_the_fermi_level_per_eV_per_atom_of_its_element": {"Hf 5d": 0.36, "Mn 3d": 0.19, "Pd 4d": 0.61}}, "structure": {"cell": {"a": 3.933, "c": 15.633}, "sites": [["Hf", "1a", 0, 0, 0], ["Mn", "1b", 0, 0, 0.5], ["Mn", "2g", 0, 0, 0.254], ["Pd", "1c", 0.5, 0.5, 0], ["Pd", "1d", 0.5, 0.5, 0.5], ["Pd", "2h", 0.5, 0.5, 0.252], ["Pd", "4i", 0, 0.5, 0.1271], ["Pd", "4i", 0, 0.5, 0.3767]], "relaxed_in": "r²SCAN", "starting_structure": "a calculated one from the Alexandria database"}, "ground_state": {"method": "r²SCAN", "program": "our DFT code", "energy_above_hull_meV_per_atom": 5, "magnetic_order": "antiferromagnetic", "kind_of_order_is_decided_in_this_method": false}, "notes_on_the_results": {"notes": ["Within 1.5 eV of the Fermi level the density of states, per eV and atom and averaged over about 0.1 eV, is highest (1.97) at the lower end of that range. Within 1.5 eV of the Fermi level it is lowest (0.12) at +1.35 eV.", "The remaining notes are on the crystal's structure and ground state.", "The magnetic order is undecided, since the lowest states are too close to rank with confidence."]}, "run_times": {"this_property": ["Our DFT code, r²SCAN single point with density of states (32 atoms, 243 k-points, 867-point k-mesh for the density of states, spin-polarised): 6.2 min on 16 vCPUs (Intel Xeon)."]}}